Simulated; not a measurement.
{"formula": "KZn4(BO3)3", "space_group": "P2/c", "property": "Bader charges", "method": {"name": "r²SCAN, with Bader's analysis of the density", "program": "our DFT code", "known_error": "In our tests on over 100 crystals, our DFT code's and VASP's mean charges of an element differed by 0.01 e in the median, and by about 0.3 e at most, in perchlorates, where our DFT code's match a calculation with all the electrons."}, "notes": ["A Bader charge is not an oxidation state: in a salt it's usually smaller, and in an alloy it also counts how the atoms share the space.", "Our own script averages the atoms' charges, and gives any maximum of the density on a bond between two like atoms of a non-metal or metalloid to those atoms.", "The remaining notes are on the crystal's structure and ground state.", "The gap in r²SCAN is typically 20 to 30% too narrow, by our tests."], "structure": {"cell": {"a": 6.891, "b": 4.99, "c": 12.508, "beta": 92.81}, "sites": [["K", "2e", 0, 0.2012, 0.25], ["Zn", "4g", 0.208, 0.337, 0.5601], ["Zn", "4g", 0.4881, 0.1515, 0.1231], ["B", "2f", 0.5, 0.6557, 0.25], ["B", "4g", 0.1868, 0.1507, 0.9502], ["O", "2f", 0.5, 0.3793, 0.25], ["O", "4g", 0.039, 0.2497, 0.8882], ["O", "4g", 0.2576, 0.1091, 0.4337], ["O", "4g", 0.2742, 0.2943, 0.0347], ["O", "4g", 0.4072, 0.2066, 0.6674]], "relaxed_in": "r²SCAN", "starting_structure": "a measured one from the Crystallography Open Database"}, "values": {"mean_charges_e": {"K": 0.9, "Zn": 1.35, "B": 2.41, "O": -1.51}, "mean_basin_volumes_Å3": {"K": 21.7, "Zn": 10.7, "B": 1.6, "O": 16.1}}, "ground_state": {"method": "r²SCAN", "program": "our DFT code", "energy_above_hull_meV_per_atom": 14, "magnetic_order": "none"}, "run_times": {"this_property": ["Our DFT code, r²SCAN single point with Bader charges (34 atoms, 96 k-points): 37 s on 16 vCPUs (AMD EPYC)."]}}